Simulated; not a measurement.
{"formula": "K3Zr(SO4)F5·H2O", "space_group": "P2_1/c", "property": "orbital make-up of the electronic states", "method": {"name": "r²SCAN, with Löwdin's projections of the states", "program": "our DFT code", "known_error": "In our tests on 61 crystals, our DFT code and VASP agreed within 0.05 eV on a centre and 1 point on a share nine times in ten, but another choice of orbitals often changes a share by 10 to 60% of itself, and typically moves a centre by 0.1 eV, or by 0.3 for an early metal's d and 0.7 for a metal's p."}, "notes": ["Our DFT code projects the states on free atoms' orbitals, made orthogonal by Löwdin's method, and our own script averages over energy, so counts and shares are approximate.", "A shell's centre is the mean energy of the middle 80% of its filled states, over all its element's atoms, and its marks are the means around their 10% and 90% points. Its count includes its share of the bonds, so a formally empty shell has one too.", "What a shell has below the lowest energy that is counted, as in the 2s bands of N, O and F, is left out, so its count can be short.", "Energies are from the valence-band top, and states are counted down to −12 eV, or −17 for K 3p. A shell may have gaps between its marks, so its centre is a mean and needn't be a level. Weight in a distant band can pull a mark far out, and the centre too.", "The shares of the highest filled and the lowest empty state are means over any states that are degenerate with them. Those within 0.3 eV can differ, since a flatter band nearby can outweigh that state.", "The rest of the states lies in shells that aren't named, such as most elements' outer s, or in no orbital, as between the atoms. Most metals' empty p shells aren't projected on, so their neighbours' counts and shares take in part of that weight.", "The remaining notes are on the crystal's structure and ground state.", "The gap in r²SCAN is typically 20 to 30% too narrow, by our tests."], "structure": {"cell": {"a": 6.69, "b": 16.689, "c": 10.967, "beta": 127.45}, "sites": [["K", "4e", 0.0652, 0.1182, 0.4694], ["K", "4e", 0.2934, 0.1625, 0.1847], ["K", "4e", 0.4157, 0.6168, 0.5451], ["Zr", "4e", 0.2247, 0.6937, 0.801], ["H", "4e", 0.4033, 0.5515, 0.0648], ["H", "4e", 0.4814, 0.5091, 0.8036], ["S", "4e", 0.0255, 0.039, 0.829], ["O", "4e", 0.04, 0.0923, 0.7238], ["O", "4e", 0.0452, 0.0428, 0.2286], ["O", "4e", 0.1842, 0.5793, 0.677], ["O", "4e", 0.26, 0.0421, 0.9853], ["O", "4e", 0.3659, 0.5211, 0.1244], ["F", "4e", 0.0996, 0.222, 0.9035], ["F", "4e", 0.1144, 0.7397, 0.9227], ["F", "4e", 0.3016, 0.6884, 0.3027], ["F", "4e", 0.4866, 0.6377, 0.0037], ["F", "4e", 0.4889, 0.192, 0.7172]], "relaxed_in": "r²SCAN", "starting_structure": "a calculated one from the Materials Project"}, "values": {"filled_shells": {"K 3p": {"electrons_per_atom": 6.0, "centre_eV": -10.4, "lower_mark_eV": -10.5, "upper_mark_eV": -10.3}, "Zr 4d": {"electrons_per_atom": 1.6, "centre_eV": -3.51, "lower_mark_eV": -5.0, "upper_mark_eV": -2.6}, "H 1s": {"electrons_per_atom": 0.4, "centre_eV": -6.1, "lower_mark_eV": -6.5, "upper_mark_eV": -3.3}, "S 3p": {"electrons_per_atom": 1.2, "centre_eV": -5.68, "lower_mark_eV": -6.2, "upper_mark_eV": -3.9}, "O 2p": {"electrons_per_atom": 4.9, "centre_eV": -2.49, "lower_mark_eV": -6.3, "upper_mark_eV": -0.2}, "F 2p": {"electrons_per_atom": 5.6, "centre_eV": -2.52, "lower_mark_eV": -3.6, "upper_mark_eV": -1.6}}, "shares_within_0.3_eV_of_the_valence_band_top_percent": {"O 2p": 97, "F 2p": 2, "the rest": 1}, "shares_within_0.3_eV_of_the_conduction_band_bottom_percent": {"Zr 4d": 81, "F 2p": 13, "O 2p": 2, "the rest": 4}, "shares_of_the_highest_filled_state_percent": {"O 2p": 97, "F 2p": 2, "the rest": 1}, "shares_of_the_lowest_empty_state_percent": {"Zr 4d": 77, "F 2p": 11, "O 2p": 2, "H 1s": 1, "the rest": 8}}, "ground_state": {"method": "r²SCAN", "program": "our DFT code", "energy_above_hull_meV_per_atom": 2, "magnetic_order": "none"}, "notes_on_the_results": {"notes": ["The highest energy at which K 3p holds most of the states is −10.23 eV, and the next band begins 1.90 eV above that."]}, "run_times": {"this_property": ["Our DFT code, r²SCAN single point with density of states (68 atoms, 36 k-points, 252-point k-mesh for the density of states): 18 min on 16 vCPUs (Intel Xeon)."]}}